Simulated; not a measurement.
{"reaction": "Zn(SiH3)Cl → Zn(SiH3) + Cl", "what": "Loss of Cl from chloro(silyl)zinc as a radical, in the gas", "ligands": {"SiH3": "silyl"}, "about": "Each species is calculated as one uncharged molecule in vacuum, in its lowest form found, whatever its form in a real solid, liquid or vapour. Molecules are chosen to fill series, and some have never been made.", "series": ["Loss of X from Zn(SiH3)X as a radical, in the gas", "Loss of Cl from ZnClZ as a radical, in the gas"], "method": {"program": "The DFT code, in Gaussian basis sets, with all electrons and scalar relativity (X2C).", "structures": "Shapes, conformers and spins were searched with the learned potential OrbMol-v2. The lowest few of each spin were then relaxed in PBE0-D3(BJ), which also gave the harmonic vibrations. That used x2c-TZVPPall on C and H, and the energies' basis on other atoms.", "energies": "Single points on those structures, each with a search for lower electronic states, in x2c-TZVPPall (quadruple zeta from K on) with added diffuse functions, and with no counterpoise correction. Open shells are unrestricted, and so is a singlet where that lowers it. Each species has the spin that is lowest in ωB97M-V, which is the main method. ωB97M(2) is a double hybrid.", "CCSD(T)": "On restricted Hartree–Fock orbitals, in x2c-TZVPPall, plus MP2's change on going to x2c-QZVPPall with added diffuse functions. Hf to Hg instead have cc-pwCVTZ-PP and cc-pwCVQZ-PP, with core potentials. The valence is correlated, with any shells just under it, and the rest is frozen. It isn't extrapolated to a complete basis.", "thermal_terms": "An ideal gas at 1 bar, of rigid rotors with PBE0-D3(BJ)'s unscaled harmonic vibrations. The entropy of modes under about 100 cm⁻¹ is damped by Grimme's formula. Only one conformer counts, so entropies and free energies of floppy molecules are rough. All the methods share these terms, and the spin–orbit shift.", "charges_and_bond_orders": "Intrinsic charges and spin populations come from the DFT code's own form of intrinsic atomic orbitals, and bond orders are Wiberg–Mayer indices in similar orbitals.", "spin_orbit_coupling": "Only degenerate radicals' first-order lowering is counted, from their PBE0 orbitals, or for a free atom from the DFT code's built-in PBE atom."}, "check_against_measurements": "On 36 measured main-group bond enthalpies (nearly all to H, halogens or alkyls, and none of them to Ga or In), ωB97M-V is off by a mean of 10 kJ/mol (3.1%), and passes the marks that were set beforehand. Its changes between like molecules are 18% off, and 40 of the 40 clear ones have the right sign. The other methods' mean errors are PBE0-D3(BJ) 4.7% on 39, r²SCAN-D4 5.4% on 39, ωB97M(2) 3.3%, CCSD(T) 3.3% on 38. Cases that the two ωB97M functionals were probably fitted to don't count for those.", "check_of_the_search": "Of 139 random reactions that were searched again, with 2.5 times the effort and other random starts, 0 of 263 species and 2 of 32 saddles came out over 4 kJ/mol lower. The largest fall in a barrier was 41 kJ/mol (13%). The reaction enthalpies moved by a mean of 0.1 kJ/mol (0.04%). That leaves out 1 whose repeat hadn't ended.", "products_less_reactants": {"enthalpy_at_298_K_kJ_per_mol": {"ωB97M-V": 451.4, "PBE0-D3(BJ)": 441.3, "r²SCAN-D4": 449.1, "ωB97M(2)": 451.2, "CCSD(T)": 452.7}, "agreement": "The 5 values agree on its sign. They span 11 kJ/mol, or 3% of ωB97M-V's.", "its_parts_kJ_per_mol": {"ωB97M-V electronic energy": 459.1, "spin–orbit shift": -3.7, "PBE0-D3(BJ) zero-point energy": -6.6, "heating to 298 K": 2.6}, "PBE0-D3(BJ)_entropy_at_298_K_J_per_mol_K": 136, "ωB97M-V_Gibbs_energy_at_1_bar_kJ_per_mol": {"298 K": 411, "500 K": 382, "700 K": 353}, "D3(BJ)_dispersion's_part_of_PBE0's_value_kJ_per_mol": 2.5}, "the_broken_bond_in_PBE0-D3(BJ)": {"ligand": "Cl", "distances_Å": {"Zn–Cl": 2.099}, "bond_order": 0.38, "relaxed_force_constant_N_per_m": 236, "ligand's_intrinsic_charge_e": -0.74, "ligand's_Bader_charge_e": -0.61, "electronic_energy_to_part_the_unrelaxed_fragments_kJ_per_mol": 455, "their_relaxation_afterwards_kJ_per_mol": {"the rest": -7, "the ligand": 0}}, "ceilings_on_the_rate": {"method": "A rough ceiling, as no path was searched: the equilibrium constant, times the rate at which the two products would rejoin if every collision of hard spheres 5 Å across did so, and at most kT/h. A barrier to rejoining, a change of spin or the need to line up makes the real rate lower, perhaps by powers of ten. It's the forward rate alone, in the high-pressure limit, so a small molecule at a reactor's pressure can be far slower, and a surface far faster. The rates aren't checked against measurements, and an error of 10 kJ/mol changes one 8-fold at 300 °C. The methods share their entropies, whose error can be tenfold too, and isn't in the spread.", "200 °C": {"log10_of_the_rate_per_s": {"ωB97M-V": -32.7, "PBE0-D3(BJ)": -31.6, "r²SCAN-D4": -32.5, "ωB97M(2)": -32.7, "CCSD(T)": -32.9}, "spread_across_methods_in_powers_of_ten": 1.3, "in_ωB97M-V": {"set_by": "the products' parting", "ΔH_kJ_per_mol": 452, "log10_of_the_prefactor_of_exp(−ΔH/RT)_per_s": 17.1}}, "300 °C": {"log10_of_the_rate_per_s": {"ωB97M-V": -24.0, "PBE0-D3(BJ)": -23.1, "r²SCAN-D4": -23.8, "ωB97M(2)": -24.0, "CCSD(T)": -24.2}, "spread_across_methods_in_powers_of_ten": 1.0, "in_ωB97M-V": {"set_by": "the products' parting", "ΔH_kJ_per_mol": 452, "log10_of_the_prefactor_of_exp(−ΔH/RT)_per_s": 17.1}}, "400 °C": {"log10_of_the_rate_per_s": {"ωB97M-V": -17.9, "PBE0-D3(BJ)": -17.1, "r²SCAN-D4": -17.7, "ωB97M(2)": -17.9, "CCSD(T)": -18.0}, "spread_across_methods_in_powers_of_ten": 0.9, "in_ωB97M-V": {"set_by": "the products' parting", "ΔH_kJ_per_mol": 452, "log10_of_the_prefactor_of_exp(−ΔH/RT)_per_s": 17.1}}}, "species": [{"species": "Zn(SiH3)Cl", "name": "chloro(silyl)zinc", "formula": "H3ClSiZn", "spin": "singlet", "starts_relaxed": {"by the learned potential": 24, "by DFT, until clearly higher": 3}, "in_PBE0-D3(BJ)": {"bonds_to_the_centre": [{"ligand": "SiH3", "count": 1, "distances_Å": {"Zn–Si": 2.327}, "bond_order": 0.76, "relaxed_force_constant_N_per_m": 145, "ligand's_intrinsic_charge_e": -0.36}, {"ligand": "Cl", "count": 1, "distances_Å": {"Zn–Cl": 2.099}, "bond_order": 0.38, "relaxed_force_constant_N_per_m": 236, "ligand's_intrinsic_charge_e": -0.74}], "angles_degrees": {"Cl–Zn–Si": [180]}, "centre's_charge_e": {"intrinsic": 1.1, "Bader": 0.58}, "dipole_moment_D": 2.15, "highest_filled_level_eV": -8.33, "orbital_gap_eV": 7.22, "zero_point_energy_kJ_per_mol": 67.2, "entropy_at_298_K_J_per_mol_K": 309, "strongest_harmonic_infrared_bands_[cm⁻¹,km/mol]": [[449, 64], [853, 266], [938, 77], [2206, 55], [2218, 150]], "atoms_Å": "Zn 0.000 0.000 0.000; Si -0.855 1.099 -1.865; H -0.955 2.560 -1.611; H 0.025 0.887 -3.044; H -2.212 0.585 -2.194; Cl 0.774 -0.992 1.680"}}, {"species": "Zn(SiH3)", "name": "(silyl)zinc", "formula": "H3SiZn", "spin": "doublet", "⟨S²⟩_in_ωB97M-V": 0.757, "starts_relaxed": {"by the learned potential": 16, "by DFT, until clearly higher": 3}, "in_PBE0-D3(BJ)": {"bonds_to_the_centre": [{"ligand": "SiH3", "count": 1, "distances_Å": {"Zn–Si": 2.484}, "bond_order": 0.66, "relaxed_force_constant_N_per_m": 72, "ligand's_intrinsic_charge_e": -0.47}], "centre's_charge_e": {"intrinsic": 0.47, "Bader": 0.12}, "centre's_intrinsic_spin_population": 0.47, "dipole_moment_D": 0.57, "highest_filled_level_eV": -5.11, "orbital_gap_eV": 2.68, "zero_point_energy_kJ_per_mol": 60.6, "entropy_at_298_K_J_per_mol_K": 280, "strongest_harmonic_infrared_bands_[cm⁻¹,km/mol]": [[319, 31], [814, 301], [932, 72], [2177, 73], [2198, 178]], "atoms_Å": "Zn 0.000 0.000 0.000; Si 0.340 1.094 -2.204; H -0.782 2.026 -2.510; H 1.608 1.876 -2.219; H 0.409 0.081 -3.295"}}, {"species": "Cl", "name": "chlorine atom", "formula": "Cl", "smiles": "[Cl]", "spin": "doublet", "⟨S²⟩_in_ωB97M-V": 0.752}], "run_times": ["search over shapes, conformers and spins, with the learned potential OrbMol-v2, 2 runs (5 to 6 atoms): 14 to 24 s each on 4 vCPUs (AMD EPYC).", "PBE0-D3(BJ) relaxations and vibrations, in the DFT code, 3 runs (1 to 6 atoms): 5 to 151 s each on 4 vCPUs (AMD EPYC, Intel Xeon).", "single points in four functionals, with PBE0's charges and bond orders, in the DFT code, 3 runs (1 to 6 atoms): 7 to 59 s each on 4 vCPUs (AMD EPYC, Intel Xeon).", "CCSD(T) in a triple-zeta basis, and MP2 in a quadruple-zeta one, in the DFT code (6 atoms): 24 s on 8 vCPUs (AMD EPYC).", "CCSD(T) in a triple-zeta basis, and MP2 in a quadruple-zeta one, in the DFT code, 2 runs (1 to 5 atoms): 4 to 64 s each on 4 vCPUs (AMD EPYC).", "PBE0-D3(BJ) single points of the two unrelaxed fragments, in the DFT code (5 atoms): 7 s on 4 vCPUs (AMD EPYC)."]}